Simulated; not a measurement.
{"formula": "Cu4TiS4", "space_group": "I-42m", "property": "piezoelectric response", "method": {"name": "r²SCAN, from the Berry phases and stresses of strained cells, the Born charges and the vibrations at Γ, at 0 K", "program": "dft", "known_error": "In our tests of r²SCAN on three crystals like wurtzite, d₃₃ was 2 to 20% from the measured one, and a soft crystal's coefficients, or those whose electrons' and atoms' parts largely cancel, can be much further off."}, "notes": ["The coefficients are the independent ones of one domain, in Voigt's notation, with x along a and y in the plane of a and b. e is for a held strain, and d for a free crystal.", "The remaining notes are on the crystal's structure and ground state.", "r²SCAN puts Cu's and Ag's filled d levels too high, so such a compound's gap is typically 0.6 to 1.1 eV too narrow, and can close."], "structure": {"cell": {"a": 5.412, "c": 10.557}, "sites": [["Cu", "4c", 0, 0.5, 0], ["Cu", "4e", 0, 0, 0.2583], ["Ti", "2a", 0, 0, 0], ["S", "8i", 0.2442, 0.2442, 0.1253]], "relaxed_in": "r²SCAN", "starting_structure": "a calculated one from the Materials Project"}, "values": {"largest_longitudinal_e_C_per_m2": 0.16, "largest_longitudinal_d_pC_per_N": 1.9, "largest_shear_d_pC_per_N": 4.2, "size_of_hydrostatic_d_pC_per_N": 0.0, "largest_longitudinal_g_mV_m_per_N": 20.7, "largest_thickness_coupling_k2_percent": 0.2, "largest_shear_thickness_coupling_k2_percent": 0.8, "largest_clamped_film_e31f_C_per_m2": 0.18, "largest_harvesting_figure_GPa": 0.4, "e_C_per_m2": {"e14": -0.17, "e36": -0.07}, "d_pC_per_N": {"d14": -4.2, "d36": -1.3}, "elastic_constants_GPa": {"C11": 137, "C12": 56.2, "C13": 63.2, "C33": 117, "C44": 40.4, "C66": 52.1}}, "ground_state": {"method": "r²SCAN", "program": "dft", "energy_above_hull_meV_per_atom": 0, "magnetic_order": "none"}, "notes_on_the_results": {"notes": ["The longitudinal e is largest in size along (x, y, z) = (0.58, 0.58, 0.58), at −0.16 C/m². Of that, −0.15 comes from the electrons with the atoms held, and −0.01 from the atoms' shifts.", "A plate's most nearly longitudinal thickness vibration has a coupling k² of up to 0.2%, with the plate's normal along (x, y, z) = (0.56, 0.56, 0.60). Along it, the static permittivity with the cell held is 10.1, and the stiffness against stretching is 142 GPa. A shear thickness vibration's k² is up to 0.8%, with the normal along the lattice's [110].", "In a film that its substrate holds in the plane, the transverse coefficient e₃₁,f, which is the charge on its faces for a stretch in the plane, is up to 0.18 C/m² in size, with the film's normal along (x, y, z) = (0.40, 0.76, 0.50). The harvesting figure e₃₁,f²/ε is up to 0.4 GPa, with the normal along (x, y, z) = (0.41, 0.76, 0.51), where the film's relative permittivity is 10.1.", "In size, the largest longitudinal d is 1.9 pC/N, along (x, y, z) = (0.58, 0.58, 0.58). The largest voltage coefficient g of a plate with electrodes on its faces, which is d over the free crystal's permittivity, both along its normal, is 20.7 mV m/N, along (x, y, z) = (0.58, 0.58, 0.58). The largest shear coefficient of any cut is 4.2 pC/N in size, with the field along a, and the shear in the plane normal to the field. The crystal isn't polar, so an equal pressure on all sides gives no polarisation."]}, "run_times": {"this_property": ["r²SCAN DFPT Γ-point phonons, permittivity and Born charges with their ground state (9 atoms, 5×5×5 k-mesh, 6×6×6 k-mesh for the field's response in a reduced basis): 4.2 min on 16 vCPUs (Intel Xeon).", "r²SCAN single point with Berry-phase polarisation, 5 runs (9 atoms, 6×6×6 k-mesh): 21 to 60 s each on 4 vCPUs (AMD EPYC), summing to 2.8 min.", "Together these used 78 vCPU-minutes."]}}